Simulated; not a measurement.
{"title": "Alkene elimination, on α-cristobalite SiO₂(101) with 4.9 single silanols per nm²: first SiH₂(NHtBu)₂ binds at O–H and loses NHtBu as tBuNH₂; and in this step the grafted group's NHtBu loses an alkene", "sort": "alkene elimination", "process": "Steps of this sort occur in a precursor's thermal decomposition, as in chemical vapour deposition. These molecules and this surface are one of many combinations that were calculated for comparison, and need not be a working process.", "equation": "O–SiH₂(NHtBu)* → O–SiH₂(NH₂)* + Me₂C=CH₂", "notation": "A star marks what is bound to the surface. The atoms before a grafted atom count the surface's hydrogens that its ligands have taken, and it may be bonded to more. NHtBu is tert-butylamido.", "surface": "α-cristobalite SiO₂(101) with 4.9 single silanols per nm², carrying the product of O–H* + SiH₂(NHtBu)₂ → O–SiH₂(NHtBu)* + tBuNH₂. Its Si atom is bonded to one O of the face's own", "molecules": ["SiH₂(NHtBu)₂, bis(tert-butylamino)silane (BTBAS)"], "series": [{"series": "on α-cristobalite SiO₂(101) with 4.9 single silanols per nm²: first SiH₂L₂ binds at O–H and loses L as HL; and in this step the grafted group's L loses an alkene", "what_changes": "the ligand L", "here": "NHtBu"}], "method": {"slab": "The slab was cut from the bulk crystal, with two sheets of tetrahedra. Its lowest layers are held at the bulk's places, and their cut bonds are capped with H. Its top was annealed with the learned potential PET-MAD-S 1.6, and r²SCAN+rVV10 then chose among several forms. The cell has r²SCAN+rVV10's own lattice constants. For this record DFT relaxed all but the 40 held atoms of the slab's 129 (Si₃₃C₄H₂₇NO₆₄), in a periodic cell of 12.86 by 12.86 Å at 99° (1.63 nm²) that is 25 Å high.", "dft": "Plane-wave PAW DFT in our DFT code, with a cutoff of 540 eV (around which the plane waves fade out), the Γ point alone, Gaussian smearing of 0.01 eV and a dipole correction. Each gas is one molecule in a box, at the same cutoff. Structures were converged on r²SCAN+rVV10's own forces, to 0.03 eV/Å unless a doubt says otherwise, by our optimiser, in which a learned potential only chooses the next point. Each energy is then a single point with a search for lower electronic states, magnetic ones included. The values in HSE06-D3(BJ), rev-vdW-DF2, RPBE and ωB97M-V are such single points on r²SCAN+rVV10's structures, and not those methods' own minima or saddles. RPBE has no dispersion term, so can put a state that dispersion binds, as it does a large adsorbed molecule, far too high.", "search": "Paths were searched with the potential PET-MAD (PET-MAD-S 1.6, learned from r²SCAN without spin), with D3(BJ) added. From 2 choices of reacting atoms it relaxed 210 poses with the bonds half made, tried to climb from 32 of them to saddles, and drove the bonds from 20 other starts, and found 44 paths, repeats included. The choices were of these sorts: through a ring of four atoms; with the hydrogen passed on by an OH bonded to one Si. A second learned potential made 169 further searches for saddles. The path that is given began as the second potential's proposal. 4 of the lowest paths were then tried in DFT. The record gives one that runs downhill from the gas if there is one, and otherwise the lowest, preferring those without side reactions. Each saddle has a negative curvature in DFT, and was followed down on both sides. A lower path, or another reaction altogether, may exist.", "clusters": "A value “on a cluster” is the slab's in ωB97M-V, plus the named method's less ωB97M-V's on C4H17NOSi2, which is cut from each structure around the reacting atoms, with H on its 4 cut bonds. A gas is its own cluster. Those runs are our DFT code's, all-electron and scalar-relativistic, with the functionals in x2c-TZVPPall with added diffuse functions, and with no counterpoise correction. CCSD(T) is on restricted Hartree–Fock orbitals, with a frozen core and frozen natural orbitals, in x2c-TZVPPall, and MP2 adds the step to x2c-QZVPPall with diffuse functions, without extrapolating. Whatever the cluster leaves out, such as most of a molecule's binding by dispersion, stays the hybrid's. As a test of the cut, the change from r²SCAN+rVV10 to ωB97M-V in the barrier differs by 0.08 eV between cluster and slab, or 4% of that value.", "zero_point_terms": "They are harmonic, from the vibrations of 13 atoms at and around the reacting bonds, with all the others held. Each is for r²SCAN+rVV10's own states, and needn't suit a method whose value is between others. None is given for a value whose free molecule isn't wholly among those atoms.", "warnings": "The optimiser's points go through the program's interface for dynamics, which can warn of a trajectory's energy whenever the search jumps to an unrelated structure. A real change of electronic state at a given structure shows against its single point, and is then listed as a doubt."}, "known_errors": ["This sort of step hasn't been checked against measurements. Where 17 of our saddles' energies from the gas were set against experiments, mostly for small molecules on silicon and metals, r²SCAN+rVV10 was off by 0.38 eV on average (70% of their mean size), and too low in 16. On the same structures the error was 0.30 eV (55%) in rev-vdW-DF2, 0.28 eV (51%) in RPBE.", "In 97 random steps of this kind, searched with one potential, a second search with twice the tries found a path more than 0.1 eV lower, or one with no barrier, in 16, where barriers averaged 0.9 eV. Three slower ones hadn't ended, and neither search can find a mechanism that wasn't among its routes.", "On our structures, mostly of non-metals, VASP's single points repeated 133 of r²SCAN+rVV10's barriers to 0.008 eV on average (1% of their mean size), and 159 reaction energies to 0.012 eV (1%). A finer k-mesh moved such values by under 0.01 eV on average (under 1%), and by 0.17 eV at most.", "Energies are electronic ones, extrapolated to no smearing, with no zero-point, thermal or entropy terms and no spin–orbit coupling. They hold for this slab and coverage, and the slab's size wasn't varied for this case."], "reacting_bonds": {"site_and_mechanism": "with the hydrogen passed on by an OH bonded to one Si", "bonds_to_form": ["O98–H121", "N119–H101"], "bonds_to_break": ["N119–C116", "C115–H121", "O98–H101"]}, "outcome": "One saddle was found on the path.", "values": [{"quantity": "barrier", "definition": "The energy of the saddle less that of the surface before the step.", "eV": {"r²SCAN+rVV10": 1.86, "CCSD(T) on a cluster": 2.25, "HSE06-D3(BJ)": 2.07, "rev-vdW-DF2": 1.73, "RPBE": 1.83, "ωB97M-V": 2.16}, "agreement": "The slab's 4 methods with dispersion span 0.43 eV, or 23% of r²SCAN+rVV10's value.", "zero_point_term_to_add_eV": {"r²SCAN+rVV10": -0.14}}, {"quantity": "reverse barrier", "definition": "The energy of the saddle less that of the path's end.", "eV": {"r²SCAN+rVV10": 1.23, "CCSD(T) on a cluster": 1.66, "HSE06-D3(BJ)": 1.46, "rev-vdW-DF2": 1.14, "RPBE": 1.37, "ωB97M-V": 1.59}, "agreement": "The slab's 4 methods with dispersion span 0.45 eV, or 37% of r²SCAN+rVV10's value.", "zero_point_term_to_add_eV": {"r²SCAN+rVV10": -0.09}}, {"quantity": "reaction energy", "definition": "The energy of the products apart less that of the surface before the step. It's negative where the step releases energy. The surface after was relaxed from this path's end, and may not be in its lowest form.", "eV": {"r²SCAN+rVV10": 0.92, "CCSD(T) on a cluster": 0.89, "HSE06-D3(BJ)": 0.94, "rev-vdW-DF2": 0.84, "RPBE": 0.11, "ωB97M-V": 0.9}, "agreement": "The slab's 4 methods with dispersion agree on the sign, and span 0.10 eV, or 11% of r²SCAN+rVV10's value. RPBE, without dispersion, has the same sign as r²SCAN+rVV10."}, {"quantity": "reaction energy before anything leaves", "definition": "The energy of the path's end less that of the surface before the step.", "eV": {"r²SCAN+rVV10": 0.63, "CCSD(T) on a cluster": 0.59, "HSE06-D3(BJ)": 0.61, "rev-vdW-DF2": 0.6, "RPBE": 0.46, "ωB97M-V": 0.58}, "agreement": "The slab's 4 methods with dispersion agree on the sign, and span 0.05 eV, or 8% of r²SCAN+rVV10's value. RPBE, without dispersion, has the same sign as r²SCAN+rVV10.", "zero_point_term_to_add_eV": {"r²SCAN+rVV10": -0.06}}, {"quantity": "desorption energy of what leaves", "definition": "The energy of the products apart less that of the path's end. It includes the surface's relaxation afterwards, and no barrier to it was searched for.", "eV": {"r²SCAN+rVV10": 0.29, "CCSD(T) on a cluster": 0.3, "HSE06-D3(BJ)": 0.34, "rev-vdW-DF2": 0.24, "RPBE": -0.35, "ωB97M-V": 0.32}, "agreement": "The slab's 4 methods with dispersion agree on the sign, and span 0.10 eV, or 34% of r²SCAN+rVV10's value. RPBE, without dispersion, has the opposite sign to r²SCAN+rVV10."}], "rate_constants": {"about": "log₁₀ of rates in s⁻¹ over one saddle at one site, by harmonic transition-state theory. Each takes its method's energies, and r²SCAN+rVV10's quantum vibrations of the atoms that the zero-point terms cover, with those under 50 cm⁻¹ raised to that. The spread is that of the methods with dispersion. It isn't the whole error, since tunnelling, other paths, anharmonic motion and the other atoms' entropy are left out. None is given where a barrier is too low for the theory, or from a molecule that the method binds by under 3kT. They haven't been checked against measurements, and aren't rates of growth or etching.", "tables": [{"of": "From the surface before the step over the saddle.", "rates": [{"celsius": 100, "log10_per_second": {"r²SCAN+rVV10": -10.4, "CCSD(T) on a cluster": -15.7, "HSE06-D3(BJ)": -13.2, "rev-vdW-DF2": -8.7, "RPBE": -10.0, "ωB97M-V": -14.6}, "spread_in_decades": 7.0}, {"celsius": 200, "log10_per_second": {"r²SCAN+rVV10": -5.4, "CCSD(T) on a cluster": -9.6, "HSE06-D3(BJ)": -7.7, "rev-vdW-DF2": -4.1, "RPBE": -5.1, "ωB97M-V": -8.7}, "spread_in_decades": 5.5}, {"celsius": 300, "log10_per_second": {"r²SCAN+rVV10": -2.2, "CCSD(T) on a cluster": -5.6, "HSE06-D3(BJ)": -4.0, "rev-vdW-DF2": -1.1, "RPBE": -1.9, "ωB97M-V": -4.9}, "spread_in_decades": 4.5}, {"celsius": 400, "log10_per_second": {"r²SCAN+rVV10": 0.1, "CCSD(T) on a cluster": -2.8, "HSE06-D3(BJ)": -1.4, "rev-vdW-DF2": 1.1, "RPBE": 0.4, "ωB97M-V": -2.1}, "spread_in_decades": 3.9}]}, {"of": "Backwards from the path's end over the saddle. The molecule can desorb instead, so this doesn't rank gases by how readily they react.", "rates": [{"celsius": 100, "log10_per_second": {"r²SCAN+rVV10": -3.1, "CCSD(T) on a cluster": -9.0, "HSE06-D3(BJ)": -6.2, "rev-vdW-DF2": -1.9, "RPBE": null, "ωB97M-V": -7.9}, "spread_in_decades": 7.1}, {"celsius": 200, "log10_per_second": {"r²SCAN+rVV10": 0.1, "CCSD(T) on a cluster": -4.5, "HSE06-D3(BJ)": -2.4, "rev-vdW-DF2": 1.1, "RPBE": null, "ωB97M-V": -3.7}, "spread_in_decades": 5.6}, {"celsius": 300, "log10_per_second": {"r²SCAN+rVV10": 2.2, "CCSD(T) on a cluster": -1.6, "HSE06-D3(BJ)": 0.2, "rev-vdW-DF2": 3.0, "RPBE": null, "ωB97M-V": -0.9}, "spread_in_decades": 4.6}, {"celsius": 400, "log10_per_second": {"r²SCAN+rVV10": 3.7, "CCSD(T) on a cluster": 0.4, "HSE06-D3(BJ)": 1.9, "rev-vdW-DF2": 4.4, "RPBE": null, "ωB97M-V": 1.0}, "spread_in_decades": 4.0}]}]}, "notes": ["A separate search over sites and conformers found no product of this equation alone that lies more than 0.05 eV below this path's."], "states": {"about": "All of these are r²SCAN+rVV10's, unless a key names another method. An atom's number is its place in the cell, and a bonded neighbour is any atom within about 1.3 times the sum of the covalent radii, which at a saddle can be a mere contact. Energies count from the surface before the step, with any arriving gas far away. An imaginary wavenumber is from DFT's curvature along a direction that the optimiser's model gave, so its size is a lower limit. Stiff vibrations are the harmonic ones above 1300 cm⁻¹, of the atoms around the reacting bonds alone. A slab's gap and edges are those of the whole thin slab at its k-points, surface states and underside included, so they aren't the material's own. Where a molecule has no bound empty level, its LUMO is a state of its box. The dipole is the whole cell's, and is positive where its positive end is on top.", "in_order": [{"state": "the surface before the step", "is": "a minimum", "energy_eV": 0.0, "lengths_Å": {"O98–H121": 5.22, "N119–H101": 1.7, "N119–C116": 1.49, "C115–H121": 1.09, "O98–H101": 1.01}, "bonded_neighbours_Å": {"O98": "H101 1.01, Si74 1.61", "H101": "O98 1.01", "C115": "H122 1.09, H120 1.09, H121 1.09, C116 1.53", "C116": "N119 1.49, C117 1.53, C118 1.53, C115 1.53", "N119": "H129 1.02, C116 1.49, Si112 1.74", "H121": "C115 1.09"}, "bader_charges_e": {"O98": -1.52, "H101": 0.62, "C115": 0.03, "C116": 0.39, "N119": -1.55, "H121": 0.0}, "gap_eV": {"r²SCAN+rVV10": 5.26, "HSE06-D3(BJ)": 6.12}, "band_edges_from_the_vacuum_eV": {"r²SCAN+rVV10": {"highest_filled": -6.43, "lowest_empty": -1.17}, "HSE06-D3(BJ)": {"highest_filled": -7.11, "lowest_empty": -0.99}}, "dipole_e_Å": 0.28}, {"state": "the path's start", "is": "a minimum", "energy_eV": 0.0, "lengths_Å": {"O98–H121": 4.24, "N119–H101": 1.7, "N119–C116": 1.49, "C115–H121": 1.09, "O98–H101": 1.01}}, {"state": "the saddle", "is": "a saddle", "energy_eV": 1.86, "lengths_Å": {"O98–H121": 1.4, "N119–H101": 1.02, "N119–C116": 2.26, "C115–H121": 1.25, "O98–H101": 2.29}, "angles_deg": {"C115–H121–O98": 178, "H101–O98–H121": 70, "C116–N119–H101": 95, "O98–H101–N119": 118}, "imaginary_wavenumber_per_cm": 469, "bonded_neighbours_Å": {"O98": "Si74 1.59", "H101": "N119 1.02", "C115": "H120 1.09, H122 1.09, H121 1.25, C116 1.42", "C116": "C115 1.42, C117 1.49, C118 1.49", "N119": "H101 1.02, H129 1.02, Si112 1.74", "H121": "C115 1.25"}, "bader_charges_e": {"O98": -1.51, "H101": 0.43, "C115": -0.15, "C116": 0.06, "N119": -1.48, "H121": 0.38}, "gap_eV": {"r²SCAN+rVV10": 3.7, "HSE06-D3(BJ)": 4.58}, "dipole_e_Å": 0.67}, {"state": "the path's end", "is": "a minimum", "energy_eV": 0.63, "lengths_Å": {"O98–H121": 0.98, "N119–H101": 1.01, "N119–C116": 3.91, "C115–H121": 2.13, "O98–H101": 2.32}, "bonded_neighbours_Å": {"O98": "H121 0.98, Si74 1.62", "H101": "N119 1.01", "C115": "H122 1.08, H120 1.08, C116 1.34", "C116": "C115 1.34, C118 1.50, C117 1.50", "N119": "H101 1.01, H129 1.01, Si112 1.70", "H121": "O98 0.98"}, "bader_charges_e": {"O98": -1.49, "H101": 0.39, "C115": -0.1, "C116": -0.03, "N119": -1.59, "H121": 0.61}, "gap_eV": {"r²SCAN+rVV10": 5.06, "HSE06-D3(BJ)": 5.91}, "dipole_e_Å": 0.01}, {"state": "the surface after the step", "is": "a minimum", "lengths_Å": {"O98–H121": 1.0, "N119–H101": 1.02, "O98–H101": 3.16}, "stiff_vibrations_per_cm": [1575, 3076, 3488, 3584], "bonded_neighbours_Å": {"O98": "H121 1.00, Si74 1.62", "H101": "N119 1.02", "N119": "H129 1.01, H101 1.02, Si112 1.74", "H121": "O98 1.00"}, "bader_charges_e": {"O98": -1.51, "H101": 0.42, "N119": -1.55, "H121": 0.63}, "gap_eV": {"r²SCAN+rVV10": 6.14, "HSE06-D3(BJ)": 7.02}, "band_edges_from_the_vacuum_eV": {"r²SCAN+rVV10": {"highest_filled": -7.37, "lowest_empty": -1.23}, "HSE06-D3(BJ)": {"highest_filled": -8.08, "lowest_empty": -1.05}}, "dipole_e_Å": 0.23}, {"state": "the leaving gas", "is": "a molecule of C₄H₈", "stiff_vibrations_per_cm": [1326, 1444, 1694, 3125, 3210], "bonded_neighbours_Å": {"C115": "H122 1.08, H120 1.08, C116 1.33", "C116": "C115 1.33, C117 1.50, C118 1.50"}, "bader_charges_e": {"C115": -0.05, "C116": -0.01}, "homo_lumo_gap_eV": {"r²SCAN+rVV10": 5.79, "HSE06-D3(BJ)": 6.19}}]}, "structures": {"about": "Positions in Å of the reacting groups and the atoms that hold them, with the vacuum along +z. The slab is periodic in its plane, so two bonded atoms may be printed a cell apart. The minima and saddles are r²SCAN+rVV10's.", "the path's start": "Si74 1.19 10.63 12.37; O98 1.33 11.32 13.82; H101 1.96 10.85 14.45; Si112 4.15 11.51 15.65; C115 1.73 10.46 17.41; C116 2.42 9.42 16.54; C117 1.38 8.49 15.91; C118 3.41 8.59 17.37; N119 3.13 10.12 15.44; H120 1.16 9.97 18.20; H121 2.46 11.12 17.90; H122 1.05 11.07 16.82; H123 1.87 7.76 15.25; H124 0.85 7.93 16.68; H125 0.66 9.05 15.32; H126 2.89 8.05 18.15; H127 4.16 9.23 17.83; H128 3.92 7.87 16.73; H129 3.59 9.44 14.84", "the saddle": "Si74 1.17 10.73 12.37; O98 1.32 11.52 13.74; H101 2.64 9.76 14.38; Si112 3.95 11.29 15.53; C115 0.25 10.32 15.83; C116 1.19 9.48 16.47; C117 1.17 8.02 16.16; C118 1.78 9.89 17.77; N119 3.09 9.80 15.29; H120 -0.09 11.17 16.43; H121 0.78 10.89 14.86; H122 -0.57 9.79 15.34; H123 2.08 7.51 16.48; H124 0.33 7.59 16.73; H125 0.97 7.82 15.11; H126 1.04 9.64 18.55; H127 1.95 10.96 17.82; H128 2.70 9.35 18.00; H129 3.69 8.98 15.35", "the path's end": "Si74 1.15 10.63 12.36; O98 1.23 11.38 13.80; H101 2.50 9.77 14.88; Si112 4.15 11.23 15.62; C115 -1.19 11.27 15.71; C116 -0.53 10.22 16.20; C117 -0.63 8.86 15.58; C118 0.34 10.32 17.41; N119 3.29 9.76 15.51; H120 -1.13 12.25 16.19; H121 0.52 11.24 14.46; H122 -1.87 11.17 14.87; H123 0.36 8.48 15.31; H124 -1.04 8.14 16.30; H125 -1.27 8.86 14.70; H126 -0.03 9.65 18.20; H127 0.38 11.33 17.80; H128 1.36 9.99 17.18; H129 3.84 8.93 15.34"}, "run_times": ["search for the lowest product with the learned potential PET-MAD and D3(BJ), 2 runs (129 to 145 atoms): 534 to 688 s each on 16 vCPUs (AMD EPYC, Intel Xeon).", "first guesses at the step's saddles with the learned potential PET-MAD and D3(BJ), 2 runs (129 to 145 atoms): 450 to 511 s each on 16 vCPUs (AMD EPYC, Intel Xeon).", "relaxations with a learned potential, and not DFT, 2 runs (117 to 129 atoms): 39 to 70 s each on one shared H100.", "checks of the proposed structures with the learned potential PET-MAD and D3(BJ), 3 runs (129 to 145 atoms): 49 to 283 s each on 8 vCPUs (AMD EPYC).", "r²SCAN+rVV10 relaxation in our DFT code, with the learned potential PET-MAD choosing the steps, 11 runs (112 to 129 atoms): 32 to 195 s each on 16 vCPUs (AMD EPYC, Intel Xeon).", "r²SCAN+rVV10 single point in our DFT code, with a search for lower electronic states, 14 runs (112 to 129 atoms): 43 to 125 s each on 16 vCPUs (AMD EPYC, Intel Xeon, Intel Xeon 6975P-C).", "r²SCAN+rVV10 relaxation of a molecule in our DFT code, with the learned potential PET-MAD choosing the steps (33 atoms): 33 s on 16 vCPUs (AMD EPYC).", "r²SCAN+rVV10 single point of a molecule in our DFT code, with a search for lower electronic states (33 atoms): 30 s on 16 vCPUs (AMD EPYC).", "search for the step's paths with the learned potential PET-MAD and D3(BJ) (129 atoms): 3,775 s on 16 vCPUs (Intel Xeon).", "searches for saddles and their ends with a learned potential, and not DFT, 3 runs (129 atoms): 44 to 190 s each on one shared H100.", "turning groups about their bonds, with no energies: 3 s on 4 vCPUs (AMD EPYC).", "r²SCAN+rVV10 search for saddles and their ends in our DFT code, with the learned potential PET-MAD choosing the steps (129 atoms): 879 s on 16 vCPUs (AMD EPYC).", "r²SCAN+rVV10 relaxation of a molecule in our DFT code, with the learned potential PET-MAD choosing the steps (12 atoms): 31 s on 8 vCPUs (AMD EPYC).", "r²SCAN+rVV10 single point of a molecule in our DFT code, with a search for lower electronic states (12 atoms): 44 s on 8 vCPUs (AMD EPYC).", "rev-vdW-DF2 single point of a molecule in our DFT code, with a search for lower electronic states (12 atoms): 23 s on 8 vCPUs (AMD EPYC).", "RPBE single point of a molecule in our DFT code, with a search for lower electronic states (12 atoms): 13 s on 8 vCPUs (AMD EPYC).", "HSE06-D3(BJ) single point of a molecule in our DFT code, with a search for lower electronic states (12 atoms): 72 s on 8 vCPUs (Intel Xeon).", "ωB97M-V single point of a molecule in our DFT code, with a search for lower electronic states (12 atoms): 85 s on 8 vCPUs (AMD EPYC).", "rev-vdW-DF2 single point in our DFT code, with a search for lower electronic states (129 atoms): 53 s on 16 vCPUs (AMD EPYC).", "RPBE single point in our DFT code, with a search for lower electronic states (129 atoms): 42 s on 16 vCPUs (AMD EPYC).", "HSE06-D3(BJ) single point in our DFT code, with a search for lower electronic states (129 atoms): 13 s on one H200.", "ωB97M-V single point in our DFT code, with a search for lower electronic states (129 atoms): 36 s on one H200.", "rev-vdW-DF2 single points on 3 structures in our DFT code, with a search for lower electronic states (129 atoms): 209 s on 16 vCPUs (Intel Xeon 6975P-C).", "RPBE single points on 3 structures in our DFT code, with a search for lower electronic states (129 atoms): 127 s on 16 vCPUs (Intel Xeon).", "HSE06-D3(BJ) single points on 3 structures in our DFT code, with a search for lower electronic states (129 atoms): 55 s on one H100.", "ωB97M-V single points on 3 structures in our DFT code, with a search for lower electronic states (129 atoms): 100 s on one H100.", "r²SCAN+rVV10 force constants by finite differences in our DFT code, 4 runs (117 to 129 atoms): 687 to 1,003 s each on 16 vCPUs (AMD EPYC, Intel Xeon, Intel Xeon 6975P-C).", "r²SCAN+rVV10 force constants by finite differences in our DFT code (12 atoms): 159 s on 8 vCPUs (AMD EPYC).", "single points of a molecule or a capped cluster in HSE06-D3(BJ), ωB97M-V, r²SCAN+rVV10, in a triple-zeta basis, in our DFT code, 5 runs (12 to 25 atoms): 13 to 53 s each on 8 vCPUs (Intel Xeon).", "CCSD(T) of a molecule or a capped cluster in a triple-zeta basis, with MP2 in a quadruple-zeta one, in our DFT code, 3 runs (25 atoms): 206 to 452 s each on 16 vCPUs (AMD EPYC, Intel Xeon, Intel Xeon 6975P-C).", "CCSD(T) of a molecule or a capped cluster in a triple-zeta basis, with MP2 in a quadruple-zeta one, in our DFT code, 2 runs (12 to 13 atoms): 45 to 112 s each on 8 vCPUs (Intel Xeon)."]}